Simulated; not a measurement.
{"what": "Modifying a surface, as before an etch: added HCl, on bare GaAs(110)", "coverage": "3 HCl molecules in the cell, which is 2.2 per nm², or 1/2 for each (1×1) cell of the unreconstructed face", "series": "The coverage changes, through 1, 3, 6, 9 and 12 in the cell.", "method": "Plane-wave PAW DFT in our DFT code, with a smooth cutoff centred on 570 eV, a Γ-centred 3×3 mesh, a dipole correction, and Gaussian smearing of 0.02 eV, extrapolated to zero. Slabs and gases were relaxed in r²SCAN+rVV10. RPBE, rev-vdW-DF2 and HSE06 are single points on the r²SCAN+rVV10 structures and lattice, and of those only rev-vdW-DF2 has dispersion. The cell keeps the untreated lattice, so a modified layer can be strained. Energies have no zero-point, thermal or spin–orbit terms, and none is a barrier. Each slab's energy had a search for lower electronic states, spin-polarised ones included (a lighter one in HSE06). Each gas is the lowest of a few shapes, in each functional's own lowest spin, which needn't be the measured ground state.", "starting_surface": "Ga₃₀As₃₀, over 135.3 Å². The slab was cut from the bulk crystal, with 5 atomic layers and a bare, relaxed back. The lowest 2 are held.", "search": "Basin hopping with short anneals, on the learned potentials PET-MAD-XS and PET-MAD-S (1.6), which have no spin, tried 7,410 structures, with the added atoms on the surface, in its bonds and beneath it. The lowest structures on like materials and with other added elements were also tried here, first on a learned potential. The surface's own atoms could move, but none was added or lost. A structure didn't count if a molecule had come off (but for a hydride that hydrogen bonds hold), if two like added atoms had bonded, if one lay among the held atoms, or if it stood over 6 Å above the starting top. DFT calculated 16 of them and relaxed 13, with PET-MAD-S choosing the optimiser's steps. The lowest in this cell needn't be the real surface's form, nor one that it can reach.", "known_errors": "This kind's check against measurements passed for structures, and missed for energies and levels. In r²SCAN+rVV10, 25 bond lengths of adatoms on metals, Si and Ge were off by a mean 1.3% (0.03 Å), and the commonest site was right in all 30 layers, though for I on Ni(100) the lowest structure was a rebuilt one, and not the measured overlayer. It overbound H, O, Cl and I on metals by a mean 12% of the bond to the free atom (0.41 eV in 14 cases, against a mark of 8%), and by 28% in the four with a halogen. On those 14, rev-vdW-DF2 erred by 12% and RPBE by 5%. They take the lowest calculated coverage, which can be below the measured one. In r²SCAN+rVV10, eight changes of a work function, ionisation energy or electron affinity were off by a mean 38% (0.51 eV, against a mark of 25%), and 11 of 12 measured signs were right. The largest error was 87% (2.6 eV), for O on diamond, where the search found a rebuilt layer that the real surface needn't have. No binding energy was checked on a semiconductor. Against nine measured enthalpies of reactions among main-group gases, the bare electronic energies were off by a mean 2% (0.16 eV) in r²SCAN+rVV10, 8% in RPBE, 5% in rev-vdW-DF2 and 2% in HSE06. Against four of tungsten's fluorides, which also lack spin–orbit coupling, r²SCAN+rVV10 overbound by a mean 7% (0.9 eV). Removal energies haven't been checked against measurements, and aren't etch rates. They can jump by several eV between coverages, with how well the hole heals. Of about 1,600 whose remaining atoms another calculation also reached, a fifth were over 10% lower with the rest in its lowest known form. RPBE's removal energies can be far below the others'. In one test each on Si, TiN and HfO₂, relaxing the slabs in RPBE at its own volume raised them by 1, 5 and 19% (up to 0.65 eV), which closed under a fifth of that difference. A second search, twice as hard and from another seed, ended over 0.05 eV a cell above or below the first in 3 of 78 plain overlayers, and in 33 of 76 rebuilt layers. Those 33 differed by a median 3% of the mean reaction energy (0.04 eV), and four by over 10%. On the same structures and one k-point, VASP differed from our DFT code by a mean 0.7% in both 173 reaction energies (0.01 eV) and 100 removal energies (0.03 eV).", "lowest_structure_in_r²SCAN+rVV10": "The added atoms lie on the surface, and break none of its back bonds. Still whole: 0 of the 3 HCl.", "reaction_energies_eV (negative is downhill)": [{"reaction": "HCl(g) → HCl(surface, split or whole)", "mean_from_the_starting_surface": {"r²SCAN+rVV10": -1.42, "RPBE": -0.78, "rev-vdW-DF2": -1.2, "HSE06": -1.16}, "methods_on_its_sign": "they agree", "mean_from_1_to_3_in_the_cell": {"r²SCAN+rVV10": -1.48, "RPBE": -0.82, "rev-vdW-DF2": -1.24, "HSE06": -1.21}}], "taking_off_an_atom": {"about": "The energy to take one atom of the surface into the gas, alone or with ligands from within 5 Å. PET-MAD-S ranked up to 12 unlike atoms that have enough within that reach, mostly with only their own and the nearest others, and DFT relaxed what the easiest of those left behind. That had no further search, so each value is an upper bound on its reaction's energy in this cell. A lone atom was taken from a modified site. Bonds and moves are net changes, since a like atom can drop into the hole. Only these products were tried.", "from_this_surface": [{"leaves_as": "GaCl(g)", "its_unpaired_electrons_in_r²SCAN+rVV10": 0, "energy_eV": {"r²SCAN+rVV10": 3.02, "RPBE": 1.52, "rev-vdW-DF2": 2.19, "HSE06": 2.53}, "methods_on_the_sign": "they agree", "bonds_cut": {"As–Ga": 3}, "net_bonds_gained_by_the_rest": {"As–As": 1}, "its_ligands": "It had 1 of its 1 ligand already.", "atoms_tried": 11, "largest_move_of_the_rest_Å": 1.3}, {"leaves_as": "GaCl₃(g)", "its_unpaired_electrons_in_r²SCAN+rVV10": 0, "energy_eV": {"r²SCAN+rVV10": 3.37, "RPBE": 1.76, "rev-vdW-DF2": 2.84, "HSE06": 2.7}, "methods_on_the_sign": "they agree", "bonds_cut": {"As–Ga": 3, "Ga–Cl": 2}, "its_ligands": "It had 1 of its 3 ligands, and took 2 from other atoms.", "atoms_tried": 1, "largest_move_of_the_rest_Å": 0.81}, {"leaves_as": "AsCl₃(g)", "its_unpaired_electrons_in_r²SCAN+rVV10": 0, "energy_eV": {"r²SCAN+rVV10": 6.32, "RPBE": 3.93, "rev-vdW-DF2": 4.95, "HSE06": 5.54}, "methods_on_the_sign": "they agree", "bonds_cut": {"As–Ga": 3, "As–H": 1, "Ga–Cl": 3}, "net_bonds_gained_by_the_rest": {"Ga–H": 1}, "its_ligands": "It had none of its 3 ligands, and took 3 from other atoms.", "atoms_tried": 2, "largest_move_of_the_rest_Å": 1.92, "with_the_rest_in_its_lowest_known_form": {"about": "Another calculation reached a lower structure of the remaining atoms, by taking AsH₃ off the surface with added H (6 in the cell). Getting there from this one may take several hops, which weren't calculated.", "energy_eV": {"r²SCAN+rVV10": 5.44, "RPBE": 3.3, "rev-vdW-DF2": 4.37, "HSE06": 4.75}}}], "from_the_starting_surface": [{"leaves_as": "Ga(g)", "its_unpaired_electrons_in_r²SCAN+rVV10": 1, "energy_eV": {"r²SCAN+rVV10": 5.01, "RPBE": 3.89, "rev-vdW-DF2": 4.36, "HSE06": 4.7}, "methods_on_the_sign": "they agree", "bonds_cut": {"As–Ga": 3}, "net_bonds_gained_by_the_rest": {"As–As": 1}, "atoms_tried": 2, "largest_move_of_the_rest_Å": 1.27}]}, "the_modified_layer": {"about": "All in r²SCAN+rVV10, as means over each group. For the surface's own atoms, two numbers are the values before and after the modification. Bonds are judged by distance. A back bond joins two of the starting surface's atoms, other than H and terminal groups, and counts as broken once it's 25% longer or another atom has gone into it. ICOHP (more negative for a stronger covalent bond, and not a bond energy) and the bond order ICOBI come from our DFT code's own, still provisional projection, and compare only between bonds of the same elements. Bader's charges are left out where their basins are in doubt. Löwdin's depend on the projection, and show only trends.", "added_atoms": [{"atoms": "3 Cl, bonded to 1 Ga", "height_over_those_Å": 1.75, "Bader_charge_e": -0.62, "Löwdin_charge_e": -0.29, "Cl–Ga": {"length_Å": 2.185, "ICOHP_eV": -6.41, "ICOBI": 0.86}}, {"atoms": "3 H, bonded to 1 As", "height_over_those_Å": 1.19, "Bader_charge_e": -0.16, "Löwdin_charge_e": 0.07, "H–As": {"length_Å": 1.505, "ICOHP_eV": -6.1, "ICOBI": 0.94}}], "lowest_and_highest_added_atom_over_the_starting_top_Å": [0.84, 1.59], "mean_distance_to_the_nearest_like_added_atom_Å": {"H": 4.59, "Cl": 4.52}, "the_surface's_atoms": [{"atoms": "3 As, bonded to 1 H of the added atoms", "rise_Å": -0.33, "Bader_charge_e": [-0.63, -0.3], "change_of_Löwdin_charge_e": 0.2, "back_bonds_an_atom": {"before": 3.0, "kept": 3.0}, "kept_back_bonds": {"to": "Ga", "length_Å": [2.435, 2.457], "ICOHP_eV": [-5.25, -4.92], "ICOBI": [0.933, 0.796]}}, {"atoms": "3 Ga, bonded to 1 Cl of the added atoms", "rise_Å": 0.44, "Bader_charge_e": [0.68, 1.01], "change_of_Löwdin_charge_e": 0.03, "back_bonds_an_atom": {"before": 3.0, "kept": 3.0}, "kept_back_bonds": {"to": "As", "length_Å": [2.416, 2.455], "ICOHP_eV": [-5.45, -4.88], "ICOBI": [0.938, 0.785]}}], "broken_back_bonds_in_the_cell": 0}, "levels_eV": {"about": "The edges are the highest filled and lowest empty levels on the mesh, from the vacuum over the top face. The whole slab's are often states of its untreated back, so the upper half's take only levels with a third or more of their weight above about the starting slab's middle, and can jump by 1 eV or more as a level crosses that share. They are a thin slab's, which may be surface states, and aren't the bulk's ionisation energy or electron affinity.", "edges": {"r²SCAN+rVV10": {"before": {"whole_slab": [-5.17, -4.08], "upper_half": [-5.17, -4.08]}, "after": {"whole_slab": [-5.82, -4.59], "upper_half": [-5.82, -4.41]}}, "HSE06": {"before": {"whole_slab": [-5.33, -3.91], "upper_half": [-5.33, -3.91]}, "after": {"whole_slab": [-6.02, -4.45], "upper_half": [-6.02, -4.2]}}}, "rise_of_the_vacuum_level_over_the_held_atoms'_potential": {"r²SCAN+rVV10": 0.63, "RPBE": 0.67, "rev-vdW-DF2": 0.65, "HSE06": 0.67}}, "other_structures": {"others_that_r²SCAN+rVV10_relaxed_to_within_0.01_to_0.2_eV_a_cell": 7, "some_with_other_sites_or_bonds (which needn't be the next lowest)": [{"r²SCAN+rVV10_energy_above_this_one_eV_a_cell": 0.67, "added_atoms": "3 Cl bonded to 1 Ga; 2 H bonded to 1 As; 1 H bonded to 1 As, with at least one of those over 0.6 Å above it. Broken bonds of the surface's own: 0."}]}, "structure": {"about": "Relaxed in r²SCAN+rVV10, in Cartesian Å, and without its 36 deepest atoms.", "cell": [[11.98, 0.0, 0.0], [0.0, 11.295, 0.0], [0.0, 0.0, 28.0]], "added": ["Cl 4.00 10.05 12.05", "Cl 11.98 10.03 11.97", "Cl 4.04 4.30 11.92", "H 2.02 2.24 11.34", "H 6.09 2.24 11.30", "H 1.87 7.91 11.30"], "others": ["As 6.02 7.26 10.51", "As 10.00 1.63 10.51", "As 9.94 7.25 10.49", "Ga 3.95 11.24 10.25", "Ga 11.83 0.05 10.23", "Ga 4.19 5.70 10.22", "As 2.03 6.96 10.14", "As 1.96 1.34 10.14", "As 5.99 1.33 10.10", "Ga 8.17 0.30 9.82", "Ga 11.82 5.97 9.81", "Ga 7.96 6.04 9.81", "Ga 5.97 8.38 8.34", "Ga 9.97 2.73 8.31", "Ga 10.02 8.42 8.29", "As 11.97 9.90 8.25", "As 4.01 9.86 8.24", "As 8.00 4.20 8.23", "As 4.00 4.28 8.23", "As 7.99 9.81 8.22", "Ga 2.04 2.84 8.22", "As 11.96 4.18 8.22", "Ga 1.99 8.50 8.21", "Ga 5.96 2.86 8.17"]}, "run_times": ["r²SCAN+rVV10 relaxation of the starting surface in our DFT code, with other functionals' single points (60 atoms): 781 s on 16 vCPUs (AMD EPYC).", "r²SCAN+rVV10 relaxations of a gas in our DFT code, with other functionals' single points, 5 runs (1 to 4 atoms): 89 to 657 s each on 8 vCPUs (AMD EPYC).", "relaxations with the treatment undone, on the learned potential PET-MAD-S (1.6): 23 s on 16 vCPUs (AMD EPYC 9755).", "r²SCAN+rVV10 relaxations of the surfaces that products leave behind, in our DFT code, with other functionals' single points, 2 runs (59 to 62 atoms): 2,454 to 3,874 s each on 16 vCPUs (AMD EPYC).", "HSE06 single points in our DFT code, from r²SCAN+rVV10's states (60 atoms): 89 s on one H200.", "basin hopping on the learned potentials PET-MAD-XS and PET-MAD-S (1.6), 2 runs (66 atoms): 513 to 679 s each on 16 vCPUs (AMD EPYC, Intel Xeon).", "r²SCAN+rVV10 relaxations of a coverage's candidates in our DFT code, with other functionals' single points (66 atoms): 2,619 s on 16 vCPUs (AMD EPYC).", "relaxations with a learned potential, and not DFT, 2 runs (66 atoms): 1 s each on one shared H100.", "HSE06 single points in our DFT code, from r²SCAN+rVV10's states (62 atoms): 10,289 s on 32 vCPUs (Intel Xeon).", "a look for atoms to remove, on the learned potential PET-MAD-S (1.6): 18 s on 16 vCPUs (AMD EPYC)."]}